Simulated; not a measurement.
{"formula": "Cs2NiFe(CN)6", "space_group": "Fm-3m", "property": "Bader charges", "method": {"name": "r²SCAN, with Bader's analysis of the density", "program": "our DFT code", "known_error": "In our tests on over 100 crystals, our DFT code's and VASP's mean charges of an element differed by 0.01 e in the median, and by about 0.3 e at most, in perchlorates, where our DFT code's match a calculation with all the electrons."}, "notes": ["A Bader charge is not an oxidation state: in a salt it's usually smaller, and in an alloy it also counts how the atoms share the space.", "Our own script averages the atoms' charges, and gives any maximum of the density on a bond between two like atoms of a non-metal or metalloid to those atoms.", "The remaining notes are on the crystal's structure and ground state.", "r²SCAN can choose the wrong magnetic order, or give one to a crystal that really has none."], "caution": "The crystal's structure or ground state is in some doubt; see the notes after the results.", "structure": {"cell": {"a": 10.213}, "sites": [["Cs", "8c", 0.25, 0.25, 0.25], ["Ni", "4a", 0, 0, 0], ["Fe", "4b", 0.5, 0.5, 0.5], ["C", "24e", 0.3157, 0, 0], ["N", "24e", 0.2013, 0, 0]], "relaxed_in": "r²SCAN", "starting_structure": "a calculated one from the Materials Project"}, "values": {"mean_charges_e": {"Cs": 0.91, "Ni": 1.4, "Fe": 1.04, "C": 0.81, "N": -1.52}, "mean_basin_volumes_Å3": {"Cs": 38.1, "Ni": 8.5, "Fe": 7.8, "C": 10.1, "N": 18.8}}, "ground_state": {"method": "r²SCAN", "program": "our DFT code", "energy_above_hull_meV_per_atom": 12, "magnetic_order": "ferromagnetic", "kind_of_order_is_decided_in_this_method": false}, "notes_on_the_results": {"notes": ["The remaining notes are on the crystal's structure and ground state.", "The magnetic order is undecided, since the lowest states are too close to rank with confidence. The spins lie 7.2 Å or more apart and hardly couple, so they would be paramagnetic at all but the lowest temperatures.", "The gap depends on the order: in r²SCAN and on the same k-points, another state, with opposed spins and no net moment, has a gap that is 0.09 eV wider.", "Without a U, the gap in r²SCAN of a compound with moments on an open d shell can be several times too narrow."]}, "run_times": {"this_property": ["Our DFT code, r²SCAN single point with Bader charges (16 atoms, 6×6×6 k-mesh, spin-polarised): 38 s on 4 vCPUs (AMD EPYC)."]}}